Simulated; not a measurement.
{"formula": "Ba4Cu2O7", "space_group": "P2_1/c", "property": "large polarons", "method": {"name": "r²SCAN, by Fröhlich's model and Feynman's solution of it, from the band masses, the Born charges and the vibrations at Γ", "program": "dft", "known_error": "In our tests on six simple semiconductors and halides, the electrons' coupling lay within 20% of the value that follows from measurements in five (listed by Devreese, arXiv:cond-mat/0004497) and was half of it in CuCl (whose measured phonon we took from memory), and holes, edges of d or f bands and compounds of Pb, Bi or Po weren't tested."}, "notes": ["Masses are in electron masses, at the polar phonons' energy from each band edge, and α is the Fröhlich coupling. The model leaves out short-range forces, which can trap a carrier whatever its α.", "Here k is in the reciprocal vectors of the cell that is given.", "The remaining notes are on the crystal's structure and ground state.", "In our tests on oxides and fluorides of Cu or Ag that is beyond divalent, the gap in r²SCAN was typically 45 to 65% narrower than HSE06's, which may itself be too wide."], "caution": "Some of these results are doubtful; see the notes after them.", "values": {"electron_frohlich_coupling": null, "electron_polaron_binding_meV": null, "electron_polaron_mass_m_e": null, "hole_frohlich_coupling": 3.85, "hole_polaron_binding_meV": 166, "hole_polaron_mass_m_e": 12, "mean_longitudinal_polar_phonon_meV": 41}, "structure": {"cell": {"a": 7.016, "b": 5.73, "c": 11.353, "beta": 113.91}, "sites": [["Ba", "4e", 0.2869, 0.2407, 0.9387], ["Ba", "4e", 0.2871, 0.7361, 0.7051], ["Cu", "4e", 0.0002, 0.7451, 0.3838], ["O", "2a", 0, 0, 0], ["O", "4e", -0.0001, 0.0201, 0.7232], ["O", "4e", 0.2938, 0.2399, 0.6851], ["O", "4e", 0.2943, 0.743, 0.9616]], "relaxed_in": "r²SCAN", "starting_structure": "a guess, made by putting other elements into another crystal's structure, and relaxing or resizing it with learned potentials"}, "ground_state": {"method": "r²SCAN", "program": "dft", "energy_above_hull_meV_per_atom": 0, "magnetic_order": "none"}, "notes_on_the_results": {"notes": ["ε∞ is 6.26 and ε₀ is 15.4, and 1/ε∞ − 1/ε₀, as a mean over directions, is 0.0948. The longitudinal polar modes that screen most lie between 22 and 71 meV. One mean stands for them only roughly.", "Electrons, at a point near k = (0.5, 0.39, 0): the conductivity mass is 7.5, and α uses ⟨√m⟩² = 10. Summed over the polar modes, α is 5.63, and with a mean phonon of 41 meV the length √(ħ/2mω) is 3.1 Å. The polaron is bound by 254 meV, and its mass is 44. By direction and band, the masses run from about 5.3 to 19 or more, so one mass stands for them only roughly. The polaron's binding and mass are unsure, since so strongly coupled a carrier may well trap itself and hop, which a large polaron's model doesn't describe. The conductivity mass and the polaron's mass are unsure, since they depend on how the band is interpolated and averaged between the calculated directions. None of these numbers for the electrons counts as a value, since in r²SCAN another valley at a point near k = (0.07, 0.33, −0.25), or a flat stretch of the band, lies within 0.05 eV of their edge, and the model leaves that out.", "Holes, at a point near k = (0.12, 0.37, 0.38): the conductivity mass is 4.5, and α uses ⟨√m⟩² = 4.7. Summed over the polar modes, α is 3.85, and with a mean phonon of 41 meV the length √(ħ/2mω) is 4.5 Å. The polaron is bound by 166 meV, and its mass is 12. By direction and band, the masses run from about 2.0 to 9.4 or more, so one mass stands for them only roughly. So heavy a carrier, with so short a length, may really be a small polaron, which this model doesn't describe.", "Each band within 0.12 eV of an edge is calculated out to 0.4 Å⁻¹ from it, and interpolated smoothly between the calculated directions. The conductivity mass is from the carriers' mean squared speed in those bands, by Boltzmann's weights. Their kT is set to two fifths of the phonons' energy, so that a parabolic band's current would be carried at that energy.", "For the coupling and the range of masses, a band is taken as a parabola in each direction, which understates α and the polaron's mass where it flattens further out. Where it doesn't reach the phonons' energy, the parabola is fitted where it comes nearest to that, and is rough. In the coupling, a split-off band counts by its Boltzmann factor at 300 K, or is left out if it's over 0.04 eV away and flat in some direction. A polaron's mass is the conductivity mass times the factor that Feynman's whole solution gives for the ellipsoid that best fits its band.", "With so narrow a calculated gap, ε∞ and a light band's mass can be far off, and the polarons' values with them."]}, "run_times": {"this_property": ["r²SCAN DFPT Γ-point phonons, permittivity and Born charges with their ground state (26 atoms, 60 k-points, further k-points of its own for the field's response): 2.5 min on 16 vCPUs (AMD EPYC).", "r²SCAN single point with band energies, 4 runs (26 atoms, 24 k-points): from 11 s (bands at 15 k-points) to 49 s (bands at 392 k-points) on 16 vCPUs (AMD EPYC), summing to 1.8 min.", "Together these used 69 vCPU-minutes."]}}